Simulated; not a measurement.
{"formula": "Tl4Cu3Br10", "space_group": "I4/mmm", "property": "relaxed structure and formation energy", "method": {"name": "r²SCAN+rVV10", "program": "our DFT code", "known_error": "On compounds with a large volume per atom in our tests, it missed measured formation enthalpies by 0.06 eV per atom and volumes by 1.7% on average. Its competing phases and elements may have used any of our builds. Put on one zero, their energies agreed within 0.13 meV per atom in nine of ten, but about one magnetic run in fifty ended in another state."}, "notes": ["A learned potential took the relaxation's first steps, and DFT finished it. No distortion of lower symmetry was looked for, except any that an order of spins or orbitals brings, so the crystal may be unstable against one.", "The values with spin–orbit coupling rest on a further run, with no atom moved. All the others leave it out. In our tests on six compounds, our DFT code and VASP differed by 0.01 eV per atom on average in the coupling's effect on the formation energy.", "The hull is built from a list of measured and predicted phases of these elements, in the same method. Most of those were relaxed by a learned potential and then loosely by DFT, which in a few left the potential's cell as it was.", "In our tests the cohesive energies of 22 transition metals missed by 0.4 eV per atom on average, and a compound carries its elements' errors in proportion.", "Without spin–orbit coupling, which lowers free atoms of Tl, Pb, Bi and Po, the cohesive energy is too high.", "The states at the Fermi level are averaged over about 0.1 eV.", "A label such as Tl1 counts that element's sites, in the structure's order.", "The formation energy is relative to hcp Tl, fcc Cu and solid Br₂.", "Our list of phases has no other structure of this formula, so none was compared.", "r²SCAN binds monovalent Cu in halides too weakly against divalent Cu and the metal, by 0.3 to 0.5 eV for each Cu atom in our tests against measurement. So it makes the real CuCl, CuBr and CuI unstable, and halides with less Cu too stable."], "caution": "Some of these results are doubtful; see the notes after them.", "values": {"formation_energy_eV_per_atom": -0.655, "energy_above_hull_meV_per_atom": 18, "cohesive_energy_eV_per_atom": 2.81, "band_gap_eV": 0.0, "states_at_fermi_level_per_eV_per_atom": 0.37, "unenhanced_sommerfeld_coefficient_mJ_per_K2_per_mol_of_atoms": 0.86, "density_g_per_cm3": 6.5, "volume_Å3_per_atom": 27.17, "magnetic_order": "none", "kind_of_order_is_decided_in_this_method": false, "list_of_orders": [{"order": "parallel spins (0.2 μB on Cu)", "energy_meV_per_magnetic_atom": 0}, {"order": "spins opposed in all of the Cu2–Cu2 pairs at 8.61 Å (0.2 μB on Cu)", "energy_meV_per_magnetic_atom": 1.6}, {"order": "no moments", "energy_meV_per_magnetic_atom": 2.3}], "formation_energy_with_spin_orbit_eV_per_atom": -0.611, "band_gap_with_spin_orbit_eV": 0.0, "states_at_fermi_level_with_spin_orbit_per_eV_per_atom": 0.37, "dimensions_of_bonding": 3, "is_polar": false, "nearest_neighbours_Å": {"Cu–Br": 2.51, "Tl–Br": 3.22}, "neighbours": {"Tl1": "9 Br (1 at 3.22, 4 at 3.37 and 4 at 3.60 Å)", "Tl2": "12 Br (4 at 3.52 and 8 at 3.58 Å) [TlBr₁₂ cuboctahedron]", "Cu1 and Cu2": "6 Br at 2.51 to 2.56 Å [CuBr₆ octahedron]", "Br1, Br2 and Br4": "2 Cu at 2.53 to 2.56 Å (176 to 180° apart) and 4 Tl at 3.37 to 3.58 Å", "Br3": "1 Cu at 2.51 Å and 5 Tl (1 at 3.22 and 4 at 3.60 Å)"}, "lowest_mixture_of_other_formulas": [{"formula": "TlCuBr3", "space_group": "P2_1/c", "share_of_atoms": 0.882, "formation_energy_eV_per_atom": -0.636, "structure_is_by_analogy": true}, {"formula": "TlBr", "space_group": "Pm-3m", "share_of_atoms": 0.118, "formation_energy_eV_per_atom": -0.954, "structure_is_from": "the Materials Project"}], "energy_above_that_mixture_meV_per_atom": 18}, "structure": {"cell": {"a": 5.062, "c": 36.051}, "sites": [["Tl", "4e", 0, 0, 0.2999], ["Tl", "4e", 0, 0, 0.432], ["Cu", "2a", 0, 0, 0], ["Cu", "4e", 0, 0, 0.1411], ["Br", "4c", 0, 0.5, 0], ["Br", "4e", 0, 0, 0.0702], ["Br", "4e", 0, 0, 0.2107], ["Br", "8g", 0, 0.5, 0.1384]], "relaxed_in": "r²SCAN+rVV10", "before_relaxation": {"source": "a calculated one from the Alexandria database", "space_group": "I4/mmm", "cell": {"a": 5.182, "c": 36.72}, "sites": [["Tl", "4e", 0, 0, 0.3003], ["Tl", "4e", 0, 0, 0.4323], ["Cu", "2a", 0, 0, 0], ["Cu", "4e", 0, 0, 0.1408], ["Br", "4c", 0, 0.5, 0], ["Br", "4e", 0, 0, 0.07], ["Br", "4e", 0, 0, 0.2094], ["Br", "8g", 0, 0.5, 0.1383]]}}, "notes_on_the_results": {"notes": ["Through its 9 Br, Tl1 shares faces with 5 Tl and 4 Cu, edges with 4 Tl, and corners with 8 Tl and 1 Cu. Through its 12 Br, Tl2 shares faces with 6 Tl and 8 Cu, and corners with 12 Tl. Through its 6 Br, Cu1 shares faces with 8 Tl, and corners with 6 Cu (Cu–Br–Cu 180°). Through its 6 Br, Cu2 shares faces with 8 Tl, and corners with 1 Tl and 5 Cu (Cu–Br–Cu 176 to 180°).", "The magnetic order is undecided, since the lowest states are too close to rank with confidence. One of them has a net moment of 0.6 μB per formula unit, and the values are for another.", "This is the lowest state found from 11 collinear starts. The list's distances and energies, per magnetic atom, are from rougher runs with fewer k-points, on the structure relaxed from parallel spins. With the two compared states relaxed and with the full k-points, this state lies 0.7 meV per magnetic atom below the state whose large Cu spins are parallel. The atoms that count as magnetic here are 2/3 of the Cu.", "In our runs, under 1% of the halogen-rich crystals that began from a measured structure were metals without moments. So the real crystal may distort, split its valences or take moments, and have a gap, though HSE06 seldom opened one in such a metal's own structure."]}, "run_times": {"relaxation_and_ground_state": ["The learned potential PET-MAD, first guess at the structure, which DFT may not use (17 atoms): 14 s on 4 vCPUs (Intel Xeon).", "Our DFT code, r²SCAN+rVV10 single point, 10 runs (17 atoms): from 11 s (49 k-points, light settings) to 74 s (49 k-points, spin-polarised, light settings) on 4 vCPUs (Intel Xeon), summing to 4.9 min.", "Our DFT code, r²SCAN+rVV10 single point, 12 runs (spin-polarised, light settings): from 9 s (17 atoms, 64 k-points) to 88 s (34 atoms, 32 k-points) on 16 vCPUs (Intel Xeon), summing to 7.6 min.", "Our DFT code, r²SCAN+rVV10 relaxation, 5 runs: from 21 s (17 atoms, 81 k-points, spin-polarised, 6 steps) to 51 s (34 atoms, 100 k-points, spin-polarised, 5 steps) on 16 vCPUs (Intel Xeon), summing to 2.8 min.", "Our DFT code, r²SCAN+rVV10 single point (34 atoms, 36 k-points, spin-polarised, light settings): 2.2 min on 16 vCPUs (Intel Xeon).", "Our DFT code, r²SCAN+rVV10 single point with band energies (17 atoms, 128 k-points, bands at 74 k-points): 9 s on 16 vCPUs (AMD EPYC).", "Our DFT code, r²SCAN+rVV10 single point with density of states (17 atoms, 49 k-points, 392-point k-mesh for the density of states): 15 s on 16 vCPUs (Intel Xeon).", "Our DFT code, r²SCAN+rVV10+SOC single point with density of states (17 atoms, 49 k-points, 392-point k-mesh for the density of states): 2.2 min on 16 vCPUs (Intel Xeon).", "Together these used 4.4 vCPU-hours."]}}